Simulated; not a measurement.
{"property": "hyperfine couplings of a paramagnetic defect, as ESR and ENDOR would see them", "host": "4H-SiC", "formula": "SiC", "defect": "Pd on a site of Si", "symbol": "Pd_Si", "charge": 0, "spin_S": "1", "lies_on": "the hexagonal site of Si", "method": "Every coupling is calculated by DFT, and not measured, in the plane-wave PAW program VASP 6.6.1 (a patched build), with the tensors as in Szász, Hornos, Marsman and Gali (Phys. Rev. B 88, 075202). Each is under its method's name: the screened hybrid HSE06; DD-PBE0, an unscreened hybrid with a share of 1/ε∞ = 0.151 of exact exchange (with ε∞ from r²SCAN in our DFT code); the meta-GGA r²SCAN; or the GGA PBEsol. With less exact exchange a trapped carrier tends to spread further. The cell has 160 sites, on r²SCAN's lattice from our DFT code, with the Γ point alone, a cutoff of 400 eV and the PAW files C, Pd_sv_GW and Si_GW. The starting structure and the spin came from an earlier search over sites, shapes and spins, in r²SCAN and HSE06 in our DFT code. HSE06 relaxed it at that spin, aiming at forces under 0.05 eV/Å. Each method was then made self-consistent at that one structure and spin, from HSE06's orbitals. To show the one k-point's error, which is probably smaller in the hybrids, PBEsol was also run on a 2×2×2 Monkhorst–Pack mesh. The contact term includes VASP's perturbative term for the core's polarisation at C and Pd, which VASP finds with a GGA's potential in every method. It leaves out the frozen core's polarisation at Si. No quadrupole coupling is given for Pd, as the field gradient there depends too much on the PAW file or on spin–orbit coupling. No zero-field splitting is given, since this method can't give one for spins on heavier atoms or on separate anions. The calculation is scalar-relativistic, with no spin–orbit coupling, and so has no g shift and no orbital term. It has no vibrations either. Nuclear spins, moments and abundances are from EasySpin's table, after Stone (IAEA INDC(NDS)-0658 and 0650).", "lab_check": "For transition-metal guests' own nuclei, the method missed its check against 28 measured couplings: HSE06's median error in a coupling's size was 39%, with 8 within 30%. DD-PBE0's was 39%, r²SCAN's 51% and PBEsol's 48%. Even the 16 d³ and d⁵ ions of V to Fe, which have little orbital moment, were all too small in size in HSE06, by 30 to 57%. The 5 d⁷ and d⁸ ions of Co, Ni and Cu, whose orbital term is left out, were all too large, by 15 to 216%. For nuclei other than transition-metal guests' own, the method passed its check against 73 measured couplings of 45 centres: HSE06's median error in a coupling's size was 7%, with 65 within 30%. DD-PBE0's was 7%, r²SCAN's 10% and PBEsol's 19%. HSE06's median error in 16 measured quadrupole couplings' sizes was 8%, and 58 of 71 centres had the point group of their source's model. Signs weren't checked, and many of the measured values were read from abstracts or from others' tables. Another 8 measured centres have no finished calculation.", "known_error": "In tests in HSE06 on a few centres, the largest coupling of the atom with the most spin changed by up to 7% in a cell twice as large (5 centres, in SiC, AlN, Si₃N₄ and HfO₂), by up to 3% with a higher cutoff and finer grids (9 centres), and by under 1% when relaxed further (10). In the first two of those tests, weaker couplings changed by up to 11% and 6%. All of those were at the Γ point. For five more centres in smaller cells of InGaZnO₄, In₂O₃ and ZnO, three of them at a mean-value point, the higher cutoff and finer grids changed none by over 4%. In narrower gaps the spin reaches further, and the errors are larger: for Se⁺ in Si, in PBEsol, 512 sites on a mesh changed the nearest Si's coupling by about 20%, and a weaker one by over a factor of two. Each PAW file was tested on a few small radicals or free ions, against all-electron X2C in PySCF in the same functional, with the coupling's operator by our own code. Each isotope below has VASP's error in a for the worst test with s-like spin, and for the worst with pure p or d spin, whose a comes from polarisation alone, where there was such a test. Those errors are percentages of the all-electron HSE06 value, and a positive one lies on the side away from zero. With p or d spin, much of r²SCAN's and PBEsol's difference from HSE06 in a is this error in the core's treatment, so b and the atoms' spins compare the functionals more fairly. The field gradients weren't tested in that way. Quadrupole couplings of B, Zn, Ga, Ge and In may be somewhat off. Searching 47 defects again, with three times the random moves, found a state that was over 0.1 eV lower at 5 of their 154 stable charges (3%), all in oxides.", "definitions": "Couplings are for H = S·A·I, with the state's whole spin S, and include the sign of the isotope's magnetic moment. The isotropic part a is the contact term. The axial part b is half of the dipolar principal value of largest size, so an axial tensor has a + 2b along its axis and a − b across it. At g = 2, 28.0 MHz splits a line by 1 mT. Vzz is the electric field gradient's principal value of largest size, and η is |Vxx − Vyy|/|Vzz|. In the methods other than HSE06, b and Vzz are from the principal values whose axes lie nearest to HSE06's. An atom's spin is the net spin, in electrons, of all the space that is nearer to it than to any other atom, so a vacancy's is shared among its neighbours. The parts by angular momentum are those within its PAW sphere, which misses much of a diffuse orbital and can take in some of a neighbour's. Places are in Å from the defect's middle. They and the axes are in the Cartesian frame of the primitive cell below. A small v is a vacancy.", "notes": ["Another state, with S = 0, was relaxed too, and in HSE06 lies 0.06 eV above this one, which is too close to tell which is the ground state.", "Spin lies in the d shell of Pd. Except in high-spin d⁵ and octahedral d³, the missing orbital term can change its couplings by up to a factor of three, or even their sign."], "structure_in_HSE06": {"in_words": "One Pd lies on a 4-fold site of Si, with 4 C at 2.03 to 2.10 Å.", "atoms_as_element_x_y_z_spin": ["Pd 0.00 0.00 0.00 0.59", "C 0.04 1.91 -0.69 0.13", "C 1.68 -0.92 -0.68 0.13", "C -1.70 -0.97 -0.68 0.34", "C 0.01 -0.01 2.10 0.33"]}, "spin_on_all_atoms_by_element": {"HSE06": {"C": 1.2, "Pd": 0.59, "Si": 0.21}, "DD-PBE0": {"C": 1.18, "Pd": 0.58, "Si": 0.23}, "r²SCAN": {"C": 1.2, "Pd": 0.59, "Si": 0.21}, "PBEsol": {"C": 1.18, "Pd": 0.55, "Si": 0.28}, "PBEsol on the mesh": {"C": 1.17, "Pd": 0.56, "Si": 0.27}}, "isotopes": {"¹⁰⁵Pd": {"I": "5/2", "γ/2π_MHz/T": -1.959, "Q_barn": 0.66, "natural_abundance_percent": 22.33, "tests_on_radicals": {"with pure d spin": {"all_electron_a_in_HSE06_MHz": 134, "VASP's_error_percent": {"HSE06": 2, "r²SCAN": 11, "PBEsol": 0}}}}, "¹³C": {"I": "1/2", "γ/2π_MHz/T": 10.708, "natural_abundance_percent": 1.07, "tests_on_radicals": {"with s-like spin": {"all_electron_a_in_HSE06_MHz": 288, "VASP's_error_percent": {"HSE06": 1, "r²SCAN": 9, "PBEsol": 5}}, "with pure p spin": {"all_electron_a_in_HSE06_MHz": 83.2, "VASP's_error_percent": {"HSE06": 5, "r²SCAN": 40, "PBEsol": 19}}, "VASP's_error_in_b_in_HSE06_percent": 3}}, "²⁹Si": {"I": "1/2", "γ/2π_MHz/T": -8.465, "natural_abundance_percent": 4.6832, "tests_on_radicals": {"with s-like spin": {"all_electron_a_in_HSE06_MHz": -416, "VASP's_error_percent": {"HSE06": 1, "r²SCAN": -5, "PBEsol": 2}}, "with pure p spin": {"all_electron_a_in_HSE06_MHz": -145, "VASP's_error_percent": {"HSE06": 3, "r²SCAN": -15, "PBEsol": 8}}, "VASP's_error_in_b_in_HSE06_percent": -1}}}, "about_the_shells": "No symmetry was imposed on the runs. The approximate point group has those of the crystal's operations that keep the nearby atoms within 0.07 Å (0.2 Å in a flexible network, if its bonds match), and the main spins and their couplings within 15%, in HSE06 or on a mesh if one was run. Spins and tensors are averaged over it, since the supercell and its k-point often have less symmetry than the defect. Where they split like nuclei by more than that, the group found is too low. A shell is the nuclei of one element that lie about as far from the defect's middle and whose principal values match within about 5% of the largest, by symmetry or by chance. Its values are their mean, and its place, neighbours and axis are those of one of them. Only the defect's own atoms, those with the most spin and the most strongly coupled are given, and none that lies nearly as close to the defect's image in the next cell. The values are for one frozen structure, whose spin can be gathered on fewer atoms than ESR finds. A real centre that hops or tunnels between like distortions shows their average, and one on another of the host's sites may differ.", "approximate_point_group": "Cs", "shells": [{"nucleus": "¹⁰⁵Pd", "count": 1, "role": "the defect's own and the one with the most spin in HSE06", "place_Å": "0.00 0.00 0.00", "neighbours": "4 C at 2.03 to 2.10 Å", "spin_on_each_atom": {"HSE06": 0.594, "DD-PBE0": 0.584, "r²SCAN": 0.586, "PBEsol": 0.548, "PBEsol on the mesh": 0.555}, "spin_in_its_sphere_in_HSE06": {"s": -0.003, "p": 0.073, "d": 0.406, "f": 0.001}, "isotropic_a_MHz": {"HSE06": 39.1, "DD-PBE0": 32.6, "r²SCAN": 37.1, "PBEsol": 15.7, "PBEsol on the mesh": 16.3}, "core's_part_of_a_in_HSE06_MHz": 8.86, "axial_b_MHz": {"HSE06": 13.7, "DD-PBE0": 13.2, "r²SCAN": 12.7, "PBEsol": 12.1, "PBEsol on the mesh": 11.1}, "principal_values_in_HSE06_MHz": [66.6, 35.9, 15.0], "axis_of_b_in_HSE06": "-0.50 0.87 0.00"}, {"nucleus": "¹³C", "count": 1, "place_Å": "0.01 -0.01 2.10", "from_the_nearest_atom_with_the_most_spin_Å": 2.1, "neighbours": "3 Si at 1.84 to 1.85 Å and 1 Pd at 2.10 Å", "spin_on_each_atom": {"HSE06": 0.327, "DD-PBE0": 0.314, "r²SCAN": 0.319, "PBEsol": 0.283, "PBEsol on the mesh": 0.284}, "spin_in_its_sphere_in_HSE06": {"s": 0.014, "p": 0.166}, "isotropic_a_MHz": {"HSE06": 30.1, "DD-PBE0": 26.5, "r²SCAN": 36.6, "PBEsol": 21.2, "PBEsol on the mesh": 21.1}, "core's_part_of_a_in_HSE06_MHz": -17.1, "axial_b_MHz": {"HSE06": 14.2, "DD-PBE0": 13.6, "r²SCAN": 14.2, "PBEsol": 11.7, "PBEsol on the mesh": 11.9}, "principal_values_in_HSE06_MHz": [58.5, 17.3, 14.5], "axis_of_b_in_HSE06": "-0.01 -0.01 1.00"}, {"nucleus": "¹³C", "count": 1, "place_Å": "-1.70 -0.97 -0.68", "from_the_nearest_atom_with_the_most_spin_Å": 2.08, "neighbours": "3 Si at 1.85 Å and 1 Pd at 2.08 Å", "spin_on_each_atom": {"HSE06": 0.336, "DD-PBE0": 0.323, "r²SCAN": 0.327, "PBEsol": 0.294, "PBEsol on the mesh": 0.29}, "spin_in_its_sphere_in_HSE06": {"s": 0.012, "p": 0.174}, "isotropic_a_MHz": {"HSE06": 24.6, "DD-PBE0": 20.8, "r²SCAN": 31.1, "PBEsol": 15.3, "PBEsol on the mesh": 16.0}, "core's_part_of_a_in_HSE06_MHz": -18.1, "axial_b_MHz": {"HSE06": 14.8, "DD-PBE0": 14.2, "r²SCAN": 14.8, "PBEsol": 12.4, "PBEsol on the mesh": 12.2}, "principal_values_in_HSE06_MHz": [54.1, 11.5, 8.18], "axis_of_b_in_HSE06": "0.82 0.48 0.31"}, {"nucleus": "¹³C", "count": 2, "place_Å": "1.68 -0.92 -0.68", "from_the_nearest_atom_with_the_most_spin_Å": 2.03, "neighbours": "3 Si at 1.86 to 1.89 Å and 1 Pd at 2.03 Å", "spin_on_each_atom": {"HSE06": 0.13, "DD-PBE0": 0.129, "r²SCAN": 0.128, "PBEsol": 0.128, "PBEsol on the mesh": 0.131}, "spin_in_its_sphere_in_HSE06": {"s": 0.004, "p": 0.063}, "isotropic_a_MHz": {"HSE06": 6.59, "DD-PBE0": 5.57, "r²SCAN": 10.3, "PBEsol": 4.25, "PBEsol on the mesh": 5.02}, "core's_part_of_a_in_HSE06_MHz": -6.73, "axial_b_MHz": {"HSE06": 5.38, "DD-PBE0": 5.21, "r²SCAN": 5.31, "PBEsol": 4.69, "PBEsol on the mesh": 4.77}, "principal_values_in_HSE06_MHz": [17.4, 3.07, -0.65], "axis_of_b_in_HSE06": "0.87 -0.12 -0.48"}, {"nucleus": "¹³C", "count": 3, "place_Å": "-3.09 -1.78 -3.15", "from_the_nearest_atom_with_the_most_spin_Å": 4.76, "neighbours": "4 Si at 1.88 to 1.89 Å", "spin_on_each_atom": {"HSE06": 0.026, "DD-PBE0": 0.027, "r²SCAN": 0.028, "PBEsol": 0.029, "PBEsol on the mesh": 0.028}, "spin_in_its_sphere_in_HSE06": {"s": 0.002, "p": 0.014}, "isotropic_a_MHz": {"HSE06": 7.35, "DD-PBE0": 7.25, "r²SCAN": 8.39, "PBEsol": 7.13, "PBEsol on the mesh": 7.02}, "core's_part_of_a_in_HSE06_MHz": -1.32, "axial_b_MHz": {"HSE06": 1.43, "DD-PBE0": 1.46, "r²SCAN": 1.53, "PBEsol": 1.54, "PBEsol on the mesh": 1.48}, "principal_values_in_HSE06_MHz": [10.2, 5.96, 5.89], "axis_of_b_in_HSE06": "0.71 0.41 0.57"}, {"nucleus": "²⁹Si", "count": 2, "place_Å": "-3.11 0.00 0.02", "from_the_nearest_atom_with_the_most_spin_Å": 3.11, "neighbours": "4 C at 1.85 to 1.90 Å", "spin_on_each_atom": {"HSE06": 0.015, "DD-PBE0": 0.017, "r²SCAN": 0.014, "PBEsol": 0.019, "PBEsol on the mesh": 0.019}, "spin_in_its_sphere_in_HSE06": {"s": -0.002, "p": -0.004, "d": 0.009}, "isotropic_a_MHz": {"HSE06": 8.38, "DD-PBE0": 7.31, "r²SCAN": 8.11, "PBEsol": 4.99, "PBEsol on the mesh": 3.94}, "axial_b_MHz": {"HSE06": -0.17, "DD-PBE0": -0.17, "r²SCAN": -0.14, "PBEsol": -0.18, "PBEsol on the mesh": -0.18}, "principal_values_in_HSE06_MHz": [8.68, 8.41, 8.04]}, {"nucleus": "¹³C", "count": 1, "place_Å": "-1.55 -0.89 4.45", "from_the_nearest_atom_with_the_most_spin_Å": 4.79, "neighbours": "4 Si at 1.87 to 1.89 Å", "spin_on_each_atom": {"HSE06": 0.022, "DD-PBE0": 0.023, "r²SCAN": 0.024, "PBEsol": 0.024, "PBEsol on the mesh": 0.024}, "spin_in_its_sphere_in_HSE06": {"s": 0.002, "p": 0.012}, "isotropic_a_MHz": {"HSE06": 6.18, "DD-PBE0": 5.97, "r²SCAN": 6.92, "PBEsol": 5.53, "PBEsol on the mesh": 5.67}, "core's_part_of_a_in_HSE06_MHz": -1.1, "axial_b_MHz": {"HSE06": 1.24, "DD-PBE0": 1.26, "r²SCAN": 1.32, "PBEsol": 1.29, "PBEsol on the mesh": 1.27}, "principal_values_in_HSE06_MHz": [8.66, 4.96, 4.92], "axis_of_b_in_HSE06": "-0.29 -0.17 0.94"}, {"nucleus": "¹³C", "count": 6, "place_Å": "3.09 -1.78 -3.14", "from_the_nearest_atom_with_the_most_spin_Å": 4.75, "neighbours": "4 Si at 1.88 to 1.89 Å", "spin_on_each_atom": {"HSE06": 0.018, "DD-PBE0": 0.018, "r²SCAN": 0.019, "PBEsol": 0.02, "PBEsol on the mesh": 0.019}, "spin_in_its_sphere_in_HSE06": {"s": 0.002, "p": 0.009}, "isotropic_a_MHz": {"HSE06": 5.38, "DD-PBE0": 5.38, "r²SCAN": 6.18, "PBEsol": 5.5, "PBEsol on the mesh": 5.41}, "core's_part_of_a_in_HSE06_MHz": -0.87, "axial_b_MHz": {"HSE06": 1.0, "DD-PBE0": 1.02, "r²SCAN": 1.06, "PBEsol": 1.08, "PBEsol on the mesh": 1.02}, "principal_values_in_HSE06_MHz": [7.38, 4.41, 4.37], "axis_of_b_in_HSE06": "-0.66 0.32 0.68"}], "agreement_between_methods": {"about": "Each is against HSE06. The overlap is 1 − Σ|s − s′|/Σ(|s| + |s′|) over all atoms, and is 1 where their spins are the same. The counts and the mean are over the shells above that have a principal value of 5 MHz or more in HSE06, and the mean is of the changes' sizes, in the principal value whose axis lies nearest to that of HSE06's largest.", "DD-PBE0": {"overlap_of_the_atoms'_spins": 0.98, "shells_with_the_same_sign_of_a": "8 of 8", "same_strongest_shell": true, "mean_change_in_the_largest_principal_value_percent": 6}, "r²SCAN": {"overlap_of_the_atoms'_spins": 0.98, "shells_with_the_same_sign_of_a": "8 of 8", "same_strongest_shell": false, "mean_change_in_the_largest_principal_value_percent": 11}, "PBEsol": {"overlap_of_the_atoms'_spins": 0.93, "shells_with_the_same_sign_of_a": "8 of 8", "same_strongest_shell": false, "mean_change_in_the_largest_principal_value_percent": 20}}, "host_crystal": {"space_group": "P6_3mc", "primitive_cell_Å": ["3.0779 0.0000 0.0000", "-1.5390 2.6655 0.0000", "0.0000 0.0000 10.0772"], "supercell_matrix": [[0, 4, 0], [2, -1, -1], [-5, -2, 0]], "nearest_image_Å": 12.3}, "run_times": ["a rough start in PBEsol or PBEsol+U, an HSE06 relaxation, and the couplings in HSE06 and then in the three other methods, and in PBEsol on a mesh, in VASP (160 atoms): 4,748 s on 16 vCPUs (AMD EPYC).", "a rough start in PBEsol or PBEsol+U and an HSE06 relaxation of the other state, in VASP (160 atoms): 6,573 s on 16 vCPUs (Intel Xeon)."]}